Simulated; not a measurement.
{"formula": "MgCdZn2Te4", "space_group": "I-42m", "property": "point defect", "of": {"defect": "Zn on Mg's site"}, "method": {"name": "r²SCAN+rVV10 supercell at one k-point, searched from several starting structures in PBEsol, corrected for its size, and set against HSE06's band edges", "program": "VASP 6.6.1, with our DFT code for the band edges and the permittivity, and pydefect 0.10.1 for the correction"}, "notes": ["Charges from +2 to −2 were calculated, in a supercell of 48 atoms whose images lie 11.7 Å apart. There, at one mean-value k-point, away from Γ, VASP relaxed 16 defect structures with PBEsol, and then, with r²SCAN+rVV10, the best at each charge that the defect held. A relaxation stops, often at its first step in the second functional, once it is predicted to gain under 4 meV more in the first or 8 meV in the second, and that gain is counted. One that runs out of steps may have up to 50 meV left. The size correction (after Kumagai and Oba) uses a static permittivity of 9.5 to 9.6 by axis.", "An electron that might trap itself beside it wasn't sought. Only the nearest neighbours are listed, so longer bonds may be left out.", "The remaining notes are on the crystal's structure and ground state.", "The gap in r²SCAN+rVV10 is typically 20 to 30% too narrow, by our tests.", "With spin–orbit coupling a gap in r²SCAN+rVV10 is usually too narrow, so it needn't be nearer the real one than the gap without."], "structure": {"cell": {"a": 6.249, "c": 12.684}, "sites": [["Mg", "2a", 0, 0, 0], ["Cd", "2b", 0, 0, 0.5], ["Zn", "4d", 0, 0.5, 0.25], ["Te", "8i", 0.2469, 0.2469, 0.134]], "relaxed_in": "r²SCAN+rVV10", "starting_structure": "a calculated one from the Alexandria database"}, "values": {"host_band_gap_eV": 2.24, "stable_charges": [0], "transition_levels": [], "formation_energy_with_fermi_level_at_valence_band_top_eV": {"+2": 0.89, "0": -0.04}, "formation_energy_with_fermi_level_in_mid_gap_eV": -0.04, "growth_for_these_energies": {"favours_the_defect": "most", "chemical_potentials_from_elements_at_0_K_eV": {"Zn": -0.04, "Mg": -1.02}, "in_equilibrium_with": ["the phases into which the crystal would decompose, in its place", "solid MgTe from the Materials Project", "solid ZnTe from the Materials Project"]}}, "ground_state": {"method": "r²SCAN+rVV10", "program": "our DFT code", "energy_above_hull_meV_per_atom": 17, "magnetic_order": "none"}, "notes_on_the_results": {"notes": ["Aligned by the mean electrostatic potential, HSE06's valence-band top lies 0.25 eV below r²SCAN+rVV10's, and its conduction-band bottom 0.18 eV above r²SCAN+rVV10's, whose gap is 1.81 eV with the supercell's settings. These values leave out spin–orbit coupling, which narrows the ground state's gap by 0.27 eV. Unless it is said below, a deep level stays put while those edges move, so its depth changes by that edge's shift.", "The defect is neutral at every Fermi level, with no level in the gap. No positive state was found to be stable in the gap (though the crossing (+2/0) lies only 0.47 eV inside the valence band).", "At a charge of 0, it has 4 Te at 2.64 Å, where Mg had 4 Te at 2.77 Å.", "These energies put the crystal 17 meV per atom above its competing phases of other formulas, which is within the functional's error, so it is taken as level with them, which narrows the chemical potentials' range or fixes them.", "When neutral it costs about nothing, so it mixes freely with the host."], "on_the_method": {"known_error": "This sort of defect wasn't checked systematically, but donors' levels deeper than 0.1 eV were 0.4 eV from measured ones on average, and anion vacancies' 0.6 eV; formation energies were 0.5 eV off for Schottky and Frenkel pairs, nearly all in halides, and a like calculation of neutral oxygen vacancies was 0.8 eV off."}}, "run_times": {"this_property": ["Our DFT code, r²SCAN single point, 2 runs (8 atoms): 4 s (36 k-points) and 11 s (147 k-points) on 4 vCPUs.", "Our DFT code, r²SCAN single point with band energies, 2 runs (8 atoms, 36 k-points): 6 s (bands at 17 k-points) and 15 s (bands at 39 k-points) on 4 vCPUs (AMD EPYC).", "Our DFT code, HSE06 single point with band energies (8 atoms, 75 k-points, bands at 3 k-points): 95 s on 16 vCPUs (AMD EPYC).", "Our DFT code, r²SCAN single point with band energies (8 atoms, 75 k-points, bands at 4 k-points): 10 s on 4 vCPUs (AMD EPYC).", "Our DFT code, r²SCAN DFPT Γ-point phonons, permittivity and Born charges with their ground state (8 atoms, 75 k-points, 6×6×6 k-mesh for the density and further k-points of its own for the field's response): 44 s on 16 vCPUs (AMD EPYC).", "pydefect, finite-size charge corrections, 14 runs: 2 to 3 s each on 4 vCPUs (AMD EPYC), summing to 29 s.", "Its runs, timed or not, include those on the perfect crystal, and any on an element, but not those behind its hull of competing phases."]}}